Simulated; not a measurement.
{"formula": "La5Ag2Au5", "space_group": "C2/m", "property": "Mössbauer parameters", "of": {"nucleus": "197Au"}, "method": {"name": "r²SCAN", "program": "dft", "known_error": "Those of linear gold(I) were 11 to 38% too small, and those of square-planar gold(III) up to 1.9 mm/s off, most of all where the measured one is near zero."}, "notes": ["Spin–orbit coupling is left out, which can move the gradients at and beside Au. In our tests it moved some heavy elements' by next to nothing, and Bi's in Bi₂Se₃ by over half.", "The line was fitted to shifts from −1.47 to +2.45 mm/s, so one outside that range may be further off."], "structure": {"cell": {"a": 16.669, "b": 4.329, "c": 11.71, "beta": 131.72}, "sites": [["La", "2a", 0, 0, 0], ["La", "4i", 0.0934, 0, 0.4082], ["La", "4i", 0.1984, 0, 0.8176], ["Ag", "4i", 0.36, 0, 0.7374], ["Au", "2d", 0, 0.5, 0.5], ["Au", "4i", 0.2685, 0, 0.3394], ["Au", "4i", 0.4251, 0, 0.1416]], "relaxed_in": "r²SCAN", "starting_structure": "a calculated one from the Alexandria database"}, "values": {"sites": {"Au1": {"isomer_shift_mm_per_s": null, "quadrupole_splitting_mm_per_s": -2.49, "Vzz_1e21_V_per_m2": -23.5, "asymmetry": 0.0, "Vzz_axis": "at 16° to its shortest bond (to Au)"}, "Au2": {"isomer_shift_mm_per_s": null, "quadrupole_splitting_mm_per_s": 3.41, "Vzz_1e21_V_per_m2": 29.2, "asymmetry": 0.79, "Vzz_axis": "at 87° to its shortest bond (to Ag)"}, "Au3": {"isomer_shift_mm_per_s": null, "quadrupole_splitting_mm_per_s": -2.55, "Vzz_1e21_V_per_m2": -23.8, "asymmetry": 0.23, "Vzz_axis": "at 14° to its shortest bond (to Ag)"}}}, "ground_state": {"method": "r²SCAN", "program": "dft", "energy_above_hull_meV_per_atom": 66, "magnetic_order": "none"}, "notes_on_the_results": {"notes": ["The parameters are for atoms at rest. Velocities are for the γ ray of 77.3 keV. The splitting has the sign of eQVzz, for the ground level's tabulated quadrupole moment Q of +547 mb (Stone, IAEA, INDC(NDS)-0833, 2021). A site's number counts its element's sites in the structure's order.", "At Au1 the isomer shift comes out as +4.78 mm/s.", "At Au2 the isomer shift comes out as +6.38 mm/s.", "At Au3 the isomer shift comes out as +6.73 mm/s.", "By Löwdin's projections in the DFT code, Au1's d orbitals hold 9.64 electrons, and dxy + dx²−y² − (dxz + dyz)/2 − dz² is −0.01, with z along the axis of Vzz; Au2's d orbitals hold 9.61 electrons, and dxy + dx²−y² − (dxz + dyz)/2 − dz² is 0.00, with z along the axis of Vzz; Au3's d orbitals hold 9.60 electrons, and dxy + dx²−y² − (dxz + dyz)/2 − dz² is +0.01, with z along the axis of Vzz. These counts move charge from anions to cations, so they compare only between sites with like neighbours, and to about 0.03 electron. A positive imbalance makes Vzz more positive, but uneven p orbitals, which aren't counted, often outweigh it.", "The isomer shift is against a source in Pt, from the density at the nucleus by a straight line that is fitted to the measured shifts of 12 sites. It misses those by nearly a fifth of their range, so the shift isn't given as a value."]}, "run_times": {"this_property": ["r²SCAN single point with electric field gradients (12 atoms, 648 k-points): 67 s on 16 vCPUs (Intel Xeon).", "r²SCAN single point with electric field gradients on a coarser k-mesh as a check (12 atoms, 300 k-points): 2.1 min on 4 vCPUs (Intel Xeon).", "r²SCAN single point (12 atoms, 300 k-points): 44 s on 16 vCPUs (Intel Xeon).", "Together these used 38 vCPU-minutes."]}}